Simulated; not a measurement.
{"formula": "CrVF6", "space_group": "R-3", "property": "phonon spectrum", "method": {"name": "harmonic phonons by finite displacements in r²SCAN+U", "program": "The DFT code for the forces and phonopy 4.13 for the interpolation, with our own scripts for the force constants and sums", "known_error": "In our tests of r²SCAN on magnetic insulators, mostly with a U, the highest optical frequency at Γ, without any longitudinal shift, was typically 1% from the measured one and at worst 35% (17 crystals), and the entropy, which lacks the spins' part, up to 22% too low (4)."}, "notes": ["The force constants are from frozen waves at 4 distinct wavevectors, on a superlattice that is at least 9 Å across.", "The LO–TO splitting is from Born charges and ε∞ found by perturbation theory with PBEsol+U, on the crystal as relaxed in PBEsol+U, with a U of 2.8 eV on Cr and 2.4 eV on V, so the longitudinal modes and the highest frequency are less sure than the rest.", "The optical frequencies at Γ are without the shift of the longitudinal modes.", "On a superlattice under 10 Å across the displacements may be off by 5% or more, since it has few of the long waves on which they rest.", "The sums over the modes are given whether or not the crystal survives to each temperature, and leave out anharmonicity, thermal expansion and the spins' part.", "An instability between the calculated wavevectors could be missed, as could a weak one to a uniform strain.", "The Debye temperature is that of a Debye spectrum with the same mean frequency, and can lie far from the usual one, which rests on the sound waves.", "The dispersion's lines are in the reciprocal axes of the conventional cell, and run from Γ up to the wave that doubles the primitive cell. A point with * is interpolated, which is least sure for the lowest branches, and can make a real mode imaginary. At ζ = 0 the longitudinal modes have their shift for that direction. On a superlattice under 10 Å across, a low mode with * can be off by half or more, as one was in our test of HfVGe.", "Wavevectors q are in the reciprocal axes of the conventional cell.", "The remaining notes are on the crystal's structure and ground state.", "In our tests on five chlorides and bromides, the gap in r²SCAN with a U was up to 1.5 eV too narrow. We have tested no fluoride, whose gap may be several eV too narrow.", "r²SCAN+U can choose the wrong magnetic order, or give one to a crystal that really has none."], "values": {"has_imaginary_modes": false, "highest_frequency_cm-1": 671, "optical_frequencies_at_gamma_cm-1": [143, 143, 192, 192, 245, 248, 267, 280, 280, 281, 319, 319, 438, 442, 442, 459, 459, 512, 519, 519, 620], "highest_longitudinal_frequency_at_gamma_cm-1": 671, "frequencies_at_zone_boundary_cm-1": {"q = (0, 1/2, 1)": [89, 103, 148, 154, 170, 188, 201, 204, 220, 230, 257, 270, 274, 291, 324, 450, 458, 470, 502, 516, 517, 522, 575, 604], "q = (1/2, 0, 1/2)": [126, 129, 136, 142, 160, 178, 195, 201, 236, 242, 267, 282, 328, 349, 368, 368, 399, 402, 475, 485, 517, 521, 641, 651], "q = (0, 0, 3/2)": [129, 129, 131, 131, 186, 186, 222, 222, 236, 236, 240, 249, 356, 356, 373, 373, 378, 378, 486, 486, 520, 520, 650, 662]}, "dispersion_cm-1": {"(ζ, 0, 0)": {"ζ = 0": [0, 0, 0, 143, 143, 192, 197, 245, 248, 267, 280, 281, 291, 319, 319, 438, 442, 446, 459, 459, 512, 519, 620, 663], "ζ = 3/8*": [95, 99, 135, 147, 151, 189, 197, 214, 223, 254, 273, 279, 295, 337, 351, 386, 422, 428, 480, 485, 513, 520, 632, 648], "ζ = 3/4*": [89, 123, 141, 146, 167, 195, 197, 220, 228, 242, 252, 267, 304, 347, 358, 381, 389, 468, 479, 484, 508, 529, 627, 648], "ζ = 9/8*": [93, 105, 137, 146, 153, 204, 210, 214, 235, 247, 253, 265, 322, 327, 356, 381, 417, 423, 482, 487, 516, 523, 635, 658], "ζ = 3/2": [89, 103, 148, 154, 170, 188, 201, 204, 220, 230, 257, 270, 274, 291, 324, 450, 458, 470, 502, 516, 517, 522, 575, 604]}, "(ζ, ζ, 0)": {"ζ = 0": [0, 0, 0, 143, 143, 192, 197, 245, 248, 267, 280, 281, 291, 319, 319, 438, 442, 446, 459, 459, 512, 519, 620, 663], "ζ = 1/6*": [59, 99, 103, 145, 149, 193, 201, 223, 231, 250, 272, 281, 296, 332, 362, 387, 402, 456, 471, 480, 514, 518, 629, 654], "ζ = 1/4*": [88, 133, 136, 149, 155, 186, 195, 202, 219, 256, 270, 278, 290, 341, 359, 367, 407, 467, 479, 480, 516, 518, 627, 642], "ζ = 1/3*": [113, 131, 137, 162, 164, 172, 195, 199, 215, 254, 260, 277, 286, 326, 329, 388, 442, 478, 484, 488, 516, 516, 613, 627], "ζ = 1/2": [89, 103, 148, 154, 170, 188, 201, 204, 220, 230, 257, 270, 274, 291, 324, 450, 458, 470, 502, 516, 517, 522, 575, 604]}, "(0, 0, ζ)": {"ζ = 0": [0, 0, 0, 143, 143, 192, 192, 248, 252, 280, 280, 281, 286, 319, 319, 440, 442, 442, 459, 459, 519, 519, 620, 671], "ζ = 3/8*": [41, 41, 57, 144, 144, 194, 194, 238, 251, 275, 275, 278, 297, 323, 323, 428, 428, 435, 469, 469, 519, 519, 624, 670], "ζ = 3/4*": [79, 79, 108, 145, 145, 200, 200, 228, 241, 263, 263, 270, 322, 334, 334, 406, 406, 422, 479, 479, 520, 520, 633, 668], "ζ = 9/8*": [108, 108, 142, 142, 152, 211, 211, 213, 236, 248, 248, 258, 346, 346, 350, 386, 386, 402, 484, 484, 520, 520, 644, 665], "ζ = 3/2": [129, 129, 131, 131, 186, 186, 222, 222, 236, 236, 240, 249, 356, 356, 373, 373, 378, 378, 486, 486, 520, 520, 650, 662]}}, "density_of_states": {"bin_width_cm-1": 40, "percent_of_modes": [0, 1, 5, 11, 10, 11, 10, 7, 6, 4, 4, 7, 12, 2, 0, 6, 2]}, "mean_frequency_cm-1": 323, "mean_frequency_by_element_cm-1": {"Cr": 339, "V": 324, "F": 320}, "debye_temperature_of_the_mean_frequency_K": 620, "widest_gap_cm-1": 46, "branch_groups": [{"branches": 22, "range_cm-1": [0, 529], "kinetic_energy_percent": {"F": 74, "Cr": 13, "V": 13}}, {"branches": 2, "range_cm-1": [575, 671], "kinetic_energy_percent": {"F": 84}}], "zero_point_energy_meV_per_atom": 60.1, "vibrational_free_energy_meV_per_atom": {"50 K": 60, "100 K": 59, "200 K": 50, "298 K": 33, "600 K": -56, "1000 K": -231}, "vibrational_entropy_J_per_K_mol_atoms": {"50 K": 0.9, "100 K": 4.4, "200 K": 12.8, "298 K": 20.1, "600 K": 35.5, "1000 K": 47.8}, "isochoric_heat_capacity_J_per_K_mol_atoms": {"50 K": 2.5, "100 K": 8.2, "200 K": 16.2, "298 K": 20.0, "600 K": 23.5, "1000 K": 24.4}, "isochoric_specific_heat_at_298_K_J_per_g_K": 0.737, "mean_on_site_force_constant_N_per_m": {"Cr": 435, "V": 389, "F": 143}, "rms_displacement_along_one_axis_at_298_K_Å": {"Cr": 0.069, "V": 0.069, "F": 0.099}, "rms_displacement_along_one_axis_at_0_K_Å": {"Cr": 0.038, "V": 0.038, "F": 0.061}, "rms_displacement_by_axis_at_298_K_Å": {"Cr": {"c": 0.067, "perpendicular to c": 0.07}, "V": {"c": 0.068, "perpendicular to c": 0.07}, "F": {"c": 0.102, "perpendicular to c": 0.097}}}, "structure": {"cell": {"a": 4.985, "c": 13.385}, "sites": [["Cr", "3a", 0, 0, 0], ["V", "3b", 0, 0, 0.5], ["F", "18f", 0.002, 0.3743, 0.749]], "relaxed_in": "r²SCAN+U (U = 1 eV on Cr and 1 eV on V)", "starting_structure": "a calculated one from the Alexandria database"}, "ground_state": {"method": "r²SCAN+U", "program": "dft", "energy_above_hull_meV_per_atom": 0, "magnetic_order": "ferromagnetic"}, "notes_on_the_results": {"notes": ["The zone's boundary is listed only where a wave doubles the cell. The softest mode there has 46% of its kinetic energy on F, 28% on Cr and 26% on V.", "The forces are those of its calculated ferromagnetic order at 0 K."]}, "run_times": {"this_property": ["r²SCAN+U single point, 43 runs (spin-polarised): from 15 s (8 atoms, 288 k-points) to 62 s (16 atoms, 144 k-points) on 16 vCPUs, summing to 25 min.", "PBEsol+U single point, 5 runs (8 atoms, spin-polarised): from 5 s (4×4×4 k-mesh, light settings) to 15 s (432 k-points) on 4 vCPUs (AMD EPYC), summing to 42 s.", "PBEsol+U search for the lowest filling of the orbitals, 2 runs (8 atoms, 3×3×3 k-mesh, spin-polarised, light settings): 3 to 12 s each on 4 vCPUs (AMD EPYC).", "PBEsol+U relaxation (8 atoms, 98 k-points, spin-polarised, 6 steps): 13 s on 4 vCPUs (AMD EPYC).", "PBEsol+U single point with band energies, 3 runs (8 atoms, 432 k-points, spin-polarised): from 15 s (bands at 40 k-points) to 20 s (bands at 93 k-points) on 4 vCPUs (AMD EPYC), summing to 51 s.", "PBEsol+U DFPT permittivity and Born charges with their ground state (8 atoms, 196 k-points, 256-point k-mesh for the field's response in a reduced basis, 840-point k-mesh for the sum of the electric susceptibility, spin-polarised): 1.7 min on 16 vCPUs (AMD EPYC).", "phonopy, phonon spectrum and thermal properties from given force constants (8 atoms): 3 s on 4 vCPUs (AMD EPYC).", "phonopy, phonon density of states from given force constants (8 atoms): 3 s on 4 vCPUs (AMD EPYC).", "phonopy, phonon dispersion from given force constants (8 atoms): 2 s on 4 vCPUs (AMD EPYC).", "Together these used 7.3 vCPU-hours."]}}